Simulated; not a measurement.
{"formula": "CsSbO3", "space_group": "R-3", "property": "Mössbauer parameters", "of": {"nucleus": "121Sb"}, "method": {"name": "r²SCAN+rVV10", "program": "dft", "known_error": "In our tests its isomer shifts missed 16 measured ones by 0.5 mm/s on average, and its quadrupole couplings missed 83 measured ones of various elements, three of them Sb's, by 10% in the median."}, "notes": ["The parameters are for atoms at rest. Velocities are for the γ ray of 37.13 keV. The coupling is eQVzz, for the ground level's tabulated quadrupole moment Q of −543 mb (Stone, IAEA, INDC(NDS)-0833, 2021).", "The isomer shift is against InSb, from the density at the nucleus by a straight line that is fitted to the measured shifts of 16 sites. In our tests that line put InSb itself at +0.47 mm/s, and not at zero. How well it ranks similar crystals hasn't been tested.", "Spin–orbit coupling is left out, which can move the gradients at and beside Sb. In our tests it moved some heavy elements' by next to nothing, and Bi's in Bi₂Se₃ by over half.", "The remaining notes are on the crystal's structure and ground state.", "The gap in r²SCAN+rVV10 is typically 20 to 30% too narrow, by our tests."], "caution": "The crystal's structure or ground state is in some doubt; see the notes after the results.", "structure": {"cell": {"a": 5.462, "c": 21.493}, "sites": [["Cs", "6c", 0, 0, 0.13], ["Sb", "6c", 0, 0, 0.3339], ["O", "18f", -0.0015, 0.4093, 0.0535]], "relaxed_in": "r²SCAN+rVV10", "starting_structure": "a calculated one, made by putting other elements into a structure from the Materials Project or the Crystallography Open Database and relaxing it with the learned potential PET-OMat"}, "values": {"sites": {"Sb": {"isomer_shift_mm_per_s": 7.61, "quadrupole_coupling_mm_per_s": -0.58, "Vzz_1e21_V_per_m2": 1.32, "asymmetry": 0, "Vzz_axis": "along c"}}}, "ground_state": {"method": "r²SCAN+rVV10", "program": "dft", "energy_above_hull_meV_per_atom": 0, "magnetic_order": "none"}, "notes_on_the_results": {"notes": ["By Löwdin's projections, Sb's valence shell holds 1.01 s and 1.77 p electrons, of which the p orbital along the axis of Vzz holds 0.58 electrons, and the two across it 0.59 each on average. These counts move charge from anions to cations, so they compare only between sites with like neighbours, and to about 0.03 electron. In our tests an imbalance of under 0.2 electron followed the gradient poorly. In a few test crystals an s electron was worth about −19 mm/s of shift, and a p electron +1.", "The remaining notes are on the crystal's structure and ground state.", "The crystal's relaxation moved far from the starting structure.", "The crystal's strongest bonds, judged by their lengths, formed layers before its relaxation, and now form a three-dimensional network."]}, "run_times": {"this_property": ["r²SCAN+rVV10 single point with electric field gradients (10 atoms, 196 k-points): 29 s on 4 vCPUs (Intel Xeon).", "r²SCAN+rVV10 single point (10 atoms, 196 k-points): 32 s on 4 vCPUs (Intel Xeon).", "Together these used 4.1 vCPU-minutes."]}}